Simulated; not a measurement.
{"formula": "MgZnO2", "space_group": "P3m1", "property": "Seebeck coefficient against doping and temperature", "of": {"carriers": "electrons"}, "method": {"name": "Boltzmann equation at a constant relaxation time, on HSE06's bands with spin–orbit coupling, as our own script fitted them to its levels and r²SCAN's", "program": "The DFT code and BoltzTraP2 26.3.1"}, "notes": ["BoltzTraP2 interpolated the bands from 157 k-points that symmetry leaves distinct, and misses further points near the edges by about 1 meV.", "Each mass is that of one parabolic band with as many electrons and the same conductivity or Seebeck coefficient.", "The values without an axis are for grains of all orientations side by side.", "While one sign of carrier conducts, the coefficient depends on how the relaxation time changes with energy, and not on its length. The second set of values has scattering in proportion to the density of states, which in doped crystals missed measurements by more, nearly always falling short, and sometimes had the wrong sign.", "The highest power factor is sought among the dopings of 10¹⁷ to 10²¹ per cm³ that give the coefficient the carriers' own sign, and leave the Fermi level within 0.5 eV of the gap.", "Doping only moves the Fermi level in the static crystal's bands, which is crude at 10²¹ per cm³. Phonon drag and polarons are left out, and whether the crystal can be so doped or so heated isn't calculated.", "The remaining notes are on the crystal's structure and ground state.", "The gap of an oxide of Zn, Cd, In or tetravalent Sn in r²SCAN is often half the real one."], "caution": "Some of these results are doubtful; see the notes after them.", "structure": {"cell": {"a": 3.261, "c": 5.128}, "sites": [["Mg", "1a", 0, 0, 0], ["Zn", "1b", "1/3", "2/3", 0.4939], ["O", "1a", 0, 0, 0.6131], ["O", "1b", "1/3", "2/3", 0.1078]], "relaxed_in": "r²SCAN", "starting_structure": "a calculated one from the Materials Project"}, "values": {"net_doping_per_cm3": [1e+18, 1e+19, 1e+20, 1e+21], "seebeck_coefficient_microvolt_per_K": {"300 K": [-342, -159, -44, null], "600 K": [-432, -239, -85, null], "900 K": [-486, -290, -120, null]}, "seebeck_coefficient_with_scattering_by_density_of_states_microvolt_per_K": {"300 K": [-293, -120, -26, null], "600 K": [-383, -194, -53, null], "900 K": [-435, -241, -80, null]}, "seebeck_coefficient_by_axis_microvolt_per_K": {"a": {"300 K": [-342, -159, -44, null], "600 K": [-432, -239, -85, null], "900 K": [-486, -290, -119, null]}, "c": {"300 K": [-342, -159, -44, null], "600 K": [-432, -240, -85, null], "900 K": [-486, -291, -120, null]}}, "conductivity_over_relaxation_time_1e18_per_ohm_m_s": {"300 K": [0.09, 0.89, 8.2, null], "600 K": [0.087, 0.87, 8.1, null], "900 K": [0.085, 0.84, 8.0, null]}, "conductivity_over_relaxation_time_by_axis_1e18_per_ohm_m_s": {"a": {"300 K": [0.092, 0.91, 8.4, null], "600 K": [0.089, 0.88, 8.3, null], "900 K": [0.086, 0.86, 8.1, null]}, "c": {"300 K": [0.087, 0.86, 8.0, null], "600 K": [0.084, 0.84, 7.9, null], "900 K": [0.082, 0.81, 7.7, null]}}, "fermi_level_above_the_conduction_band_bottom_eV": {"300 K": [-0.04, 0.04, 0.24, null], "600 K": [-0.13, 0.0, 0.23, null], "900 K": [-0.24, -0.06, 0.21, null]}, "conductivity_mass_in_electron_masses": {"300 K": [0.31, 0.32, 0.34, null], "600 K": [0.32, 0.33, 0.35, null], "900 K": [0.33, 0.33, 0.35, null]}, "seebeck_mass_in_electron_masses": {"300 K": [0.31, 0.31, 0.32, null], "600 K": [0.31, 0.31, 0.32, null], "900 K": [0.31, 0.31, 0.32, null]}, "highest_power_factor_over_relaxation_time_1e10_W_per_m_K2_s": {"300 K": 2.3, "600 K": 6.4, "900 K": 11}, "doping_at_that_power_factor_per_cm3": {"300 K": 2e+19, "600 K": 4e+19, "900 K": 8e+19}, "seebeck_coefficient_at_that_power_factor_microvolt_per_K": {"300 K": -130, "600 K": -132, "900 K": -134}, "gap_of_these_bands_eV": 3.52}, "ground_state": {"method": "r²SCAN", "program": "dft", "energy_above_hull_meV_per_atom": 53, "magnetic_order": "none"}, "notes_on_the_results": {"notes": ["The bands are r²SCAN's, corrected by a fit to HSE06's own levels at 72 k-points. Near the edges the fit misses a point that is left out of it by about 1 meV, on average.", "The bands have a gap of 3.52 eV, against a gap of 2.29 eV in r²SCAN with spin–orbit coupling.", "Within 0.3 eV of their bottom, the conduction bands have minima at Γ (one valley).", "A null Seebeck coefficient at one doping is where the Fermi level would lie over 0.5 eV beyond the gap, which wasn't calculated."], "on_the_method": {"known_error": "In our only tests with gaps over 1 eV in r²SCAN, on three oxides and TiCoSb, whose gaps reach 2.2 eV, it fell short of all 14 measured coefficients, typically by a third."}}, "run_times": {"this_property": ["r²SCAN+SOC single point with band energies, 5 runs (4 atoms, 240 k-points): from 9 s (bands at 18 k-points) to 30 s (bands at 101 k-points) on 4 vCPUs, summing to 84 s.", "Gaussian-process model of a hybrid's correction to the bands, 3 runs: 1 to 2 s each on 4 vCPUs, summing to 5 s.", "HSE06+SOC single point with band energies, 2 runs (4 atoms, 144 k-points, light settings): 40 s (bands at 28 k-points) and 40 s (bands at 20 k-points) on 16 vCPUs (AMD EPYC).", "BoltzTraP2, band interpolation and Boltzmann transport (4 atoms, 8 bands, 157 irreducible k-points): 12 s on 4 vCPUs (Intel Xeon).", "BoltzTraP2, band interpolation and search for valleys (4 atoms, 8 bands, 157 irreducible k-points): 7 s on 4 vCPUs (Intel Xeon).", "Together these used 29 vCPU-minutes."]}}